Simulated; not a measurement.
{"series": "Permittivity and gap: perovskite SrTiO₃ with 1 Zr for Ti in 4 formula units, as a (001) film clamped to the lattice of an electrode", "what_changes": "the electrode", "about": "These values are gathered from the members' own records, and the series may have further members that aren't given here. A pair of members is compared in the methods that have both. The methods disagree on it if two put it in opposite orders, each by more than any stated margin, and it's otherwise too close to tell if one is within that margin. Signs are counted likewise. A percentage is null where the mean size is within the margin. Agreement between methods doesn't show that they're right.", "quantities": [{"quantity": "1000 over the static permittivity normal to the film", "methods_and_checks": ["DFT in VASP at 0 K, in small ordered cells, from structures that the learned potential PET-MAD proposed. Each functional has its own relaxations. A ferroelectric cell's permittivity is that of one frozen domain. So a dopant or strain that makes it more polar can lower it here, and yet raise it at room temperature, by bringing the Curie point nearer. No such permittivity has a check against measurements. Of the checks against measurements that bear on such cells, r²SCAN+rVV10 passed 2 and missed 4, as the members' records say. It missed the check of changes with doping and alloying. A doped cell is one arrangement in one shape of cell, either of which can decide the sign of a change. Undoped SrTiO₃ is slightly ferroelectric here in r²SCAN+rVV10 and PBEsol, but not in the LDA, so a change that undoes this can raise its permittivity. The real crystal isn't polar even when cold, because of its ions' quantum motion, which is left out here."], "members": [{"member": "LaNiO₃", "note": "By formal charges, its ions' shifts give a polarisation in µC/cm² of 15.9 in r²SCAN+rVV10, 16.8 in PBEsol and 15 in the LDA. Its own record lists a doubt.", "r²SCAN+rVV10": 24.2, "PBEsol": 22.5, "LDA": 24.9}, {"member": "SrMoO₃", "note": "By formal charges, its ions' shifts give a polarisation in µC/cm² of 14.8 in r²SCAN+rVV10, 17 in PBEsol and 14.5 in the LDA. Its own record lists a doubt.", "r²SCAN+rVV10": 20.3, "PBEsol": 19.8, "LDA": 17.2}, {"member": "SrRuO₃", "note": "By formal charges, its ions' shifts give a polarisation in µC/cm² of 10.4 in r²SCAN+rVV10, 11.3 in PBEsol and 9.2 in the LDA. Its own record lists a doubt.", "r²SCAN+rVV10": 23.8, "PBEsol": 22.2, "LDA": 22.0}, {"member": "SrVO₃", "note": "By formal charges, its ions' shifts give a polarisation in µC/cm² of 15 in r²SCAN+rVV10, 15.7 in PBEsol and 13.8 in the LDA. Its own record lists a doubt.", "r²SCAN+rVV10": 24.1, "PBEsol": 23.0, "LDA": 24.9}], "agreement": {"margin": 0.4, "all methods": {"on_each_member's_sign": {"agree": 4, "disagree": 0}, "on_each_pair's_order": {"agree": 3, "disagree": 0, "too_close_to_tell": 3}}, "PBEsol against r²SCAN+rVV10": {"on_each_member's_sign": {"agree": 4, "disagree": 0}, "on_each_pair's_order": {"agree": 3, "disagree": 0, "too_close_to_tell": 3}, "mean_difference": -1.23, "mean_absolute_difference_as_percent_of_the_mean_size": 5.3, "mean_absolute_difference_in_changes_between_members_as_percent_of_their_mean_size": 34.2}, "LDA against r²SCAN+rVV10": {"on_each_member's_sign": {"agree": 4, "disagree": 0}, "on_each_pair's_order": {"agree": 3, "disagree": 0, "too_close_to_tell": 3}, "mean_difference": -0.85, "mean_absolute_difference_as_percent_of_the_mean_size": 6.9, "mean_absolute_difference_in_changes_between_members_as_percent_of_their_mean_size": 118.3}}}, {"quantity": "1000 over the mean static permittivity", "methods_and_checks": ["DFT in VASP at 0 K, in small ordered cells, from structures that the learned potential PET-MAD proposed. Each functional has its own relaxations. A ferroelectric cell's permittivity is that of one frozen domain. So a dopant or strain that makes it more polar can lower it here, and yet raise it at room temperature, by bringing the Curie point nearer. No such permittivity has a check against measurements. Of the checks against measurements that bear on such cells, r²SCAN+rVV10 passed 2 and missed 4, as the members' records say. It missed the check of changes with doping and alloying. A doped cell is one arrangement in one shape of cell, either of which can decide the sign of a change. Undoped SrTiO₃ is slightly ferroelectric here in r²SCAN+rVV10 and PBEsol, but not in the LDA, so a change that undoes this can raise its permittivity. The real crystal isn't polar even when cold, because of its ions' quantum motion, which is left out here."], "members": [{"member": "LaNiO₃", "note": "By formal charges, its ions' shifts give a polarisation in µC/cm² of 15.9 in r²SCAN+rVV10, 16.8 in PBEsol and 15 in the LDA. Its own record lists a doubt.", "r²SCAN+rVV10": 20.3, "PBEsol": 18.5, "LDA": 21.7}, {"member": "SrMoO₃", "note": "By formal charges, its ions' shifts give a polarisation in µC/cm² of 14.8 in r²SCAN+rVV10, 17 in PBEsol and 14.5 in the LDA. Its own record lists a doubt.", "r²SCAN+rVV10": 14.1, "PBEsol": 14.3, "LDA": 12.5}, {"member": "SrRuO₃", "note": "By formal charges, its ions' shifts give a polarisation in µC/cm² of 10.4 in r²SCAN+rVV10, 11.3 in PBEsol and 9.2 in the LDA. Its own record lists a doubt.", "r²SCAN+rVV10": 3.5, "PBEsol": 3.2, "LDA": 6.4}, {"member": "SrVO₃", "note": "By formal charges, its ions' shifts give a polarisation in µC/cm² of 15 in r²SCAN+rVV10, 15.7 in PBEsol and 13.8 in the LDA. Its own record lists a doubt.", "r²SCAN+rVV10": 19.0, "PBEsol": 17.1, "LDA": 20.1}], "agreement": {"margin": 0.4, "all methods": {"on_each_member's_sign": {"agree": 4, "disagree": 0}, "on_each_pair's_order": {"agree": 6, "disagree": 0}}, "PBEsol against r²SCAN+rVV10": {"on_each_member's_sign": {"agree": 4, "disagree": 0}, "on_each_pair's_order": {"agree": 6, "disagree": 0}, "mean_difference": -0.95, "mean_absolute_difference_as_percent_of_the_mean_size": 7.4, "mean_absolute_difference_in_changes_between_members_as_percent_of_their_mean_size": 14.1}, "LDA against r²SCAN+rVV10": {"on_each_member's_sign": {"agree": 4, "disagree": 0}, "on_each_pair's_order": {"agree": 6, "disagree": 0}, "mean_difference": 0.95, "mean_absolute_difference_as_percent_of_the_mean_size": 12.3, "mean_absolute_difference_in_changes_between_members_as_percent_of_their_mean_size": 25.0}}}, {"quantity": "the permittivity between fields of ±1 MV/cm normal to the film", "methods_and_checks": ["DFT in VASP at 0 K, in small ordered cells, from structures that the learned potential PET-MAD proposed. Each functional has its own relaxations. Of the checks against measurements that bear on such cells, r²SCAN+rVV10 passed none and missed 1, as the members' records say. A doped cell is one arrangement in one shape of cell, either of which can decide the sign of a change."], "members": [{"member": "LaNiO₃", "note": "Its own record lists a doubt.", "r²SCAN+rVV10": 41.6, "PBEsol": 44.5, "LDA": 40.3}, {"member": "SrMoO₃", "note": "The field switches it in the LDA. Its own record lists a doubt.", "r²SCAN+rVV10": 52.0, "PBEsol": 52.0, "LDA": 200.0}, {"member": "SrRuO₃", "note": "Its own record lists a doubt.", "r²SCAN+rVV10": 42.4, "PBEsol": 46.3, "LDA": 47.1}, {"member": "SrVO₃", "note": "Its own record lists a doubt.", "r²SCAN+rVV10": 41.3, "PBEsol": 43.8, "LDA": 39.9}], "agreement": {"margin": 1.6, "all methods": {"on_each_member's_sign": {"agree": 4, "disagree": 0}, "on_each_pair's_order": {"agree": 3, "disagree": 0, "too_close_to_tell": 3}}, "PBEsol against r²SCAN+rVV10": {"on_each_member's_sign": {"agree": 4, "disagree": 0}, "on_each_pair's_order": {"agree": 3, "disagree": 0, "too_close_to_tell": 3}, "mean_difference": 2.32, "mean_absolute_difference_as_percent_of_the_mean_size": 5.2, "mean_absolute_difference_in_changes_between_members_as_percent_of_their_mean_size": 36.8}, "LDA against r²SCAN+rVV10": {"on_each_member's_sign": {"agree": 4, "disagree": 0}, "on_each_pair's_order": {"agree": 3, "disagree": 0, "too_close_to_tell": 3}, "mean_difference": 37.5, "mean_absolute_difference_as_percent_of_the_mean_size": 87.6, "mean_absolute_difference_in_changes_between_members_as_percent_of_their_mean_size": 1380.5}}}, {"quantity": "the gap, in eV", "methods_and_checks": ["DFT in VASP at 0 K, in small ordered cells, from structures that the learned potential PET-MAD proposed. Each functional has its own relaxations, but for the hybrids and any G₀W₀, which are on the r²SCAN+rVV10 structures. Of the checks against measurements that bear on such cells, HSE06 passed 1 and missed none, as the members' records say. A doped cell is one arrangement in one shape of cell, either of which can decide the sign of a change."], "members": [{"member": "LaNiO₃", "note": "Its own record lists a doubt.", "r²SCAN+rVV10": 2.68, "PBEsol": 2.29, "LDA": 2.24, "HSE06": 3.84, "dielectric-dependent hybrid": 3.92}, {"member": "SrMoO₃", "note": "Its own record lists a doubt.", "r²SCAN+rVV10": 2.76, "PBEsol": 2.42, "LDA": 2.31, "HSE06": 3.9, "dielectric-dependent hybrid": 4.02}, {"member": "SrRuO₃", "note": "Its own record lists a doubt.", "r²SCAN+rVV10": 2.47, "PBEsol": 2.12, "LDA": 2.11, "HSE06": 3.6, "dielectric-dependent hybrid": 3.68}, {"member": "SrVO₃", "note": "Its own record lists a doubt.", "r²SCAN+rVV10": 2.64, "PBEsol": 2.28, "LDA": 2.23, "HSE06": 3.8, "dielectric-dependent hybrid": 3.88}], "agreement": {"margin": 0.02, "all methods": {"on_each_member's_sign": {"agree": 4, "disagree": 0}, "on_each_pair's_order": {"agree": 5, "disagree": 0, "too_close_to_tell": 1}}, "PBEsol against r²SCAN+rVV10": {"on_each_member's_sign": {"agree": 4, "disagree": 0}, "on_each_pair's_order": {"agree": 5, "disagree": 0, "too_close_to_tell": 1}, "mean_difference": -0.36, "mean_absolute_difference_as_percent_of_the_mean_size": 13.6, "mean_absolute_difference_in_changes_between_members_as_percent_of_their_mean_size": 17.6}, "LDA against r²SCAN+rVV10": {"on_each_member's_sign": {"agree": 4, "disagree": 0}, "on_each_pair's_order": {"agree": 5, "disagree": 0, "too_close_to_tell": 1}, "mean_difference": -0.415, "mean_absolute_difference_as_percent_of_the_mean_size": 15.7, "mean_absolute_difference_in_changes_between_members_as_percent_of_their_mean_size": 33.0}, "HSE06 against r²SCAN+rVV10": {"on_each_member's_sign": {"agree": 4, "disagree": 0}, "on_each_pair's_order": {"agree": 6, "disagree": 0}, "mean_difference": 1.15, "mean_absolute_difference_as_percent_of_the_mean_size": 43.5, "mean_absolute_difference_in_changes_between_members_as_percent_of_their_mean_size": 12.1}, "dielectric-dependent hybrid against r²SCAN+rVV10": {"on_each_member's_sign": {"agree": 4, "disagree": 0}, "on_each_pair's_order": {"agree": 6, "disagree": 0}, "mean_difference": 1.24, "mean_absolute_difference_as_percent_of_the_mean_size": 46.9, "mean_absolute_difference_in_changes_between_members_as_percent_of_their_mean_size": 16.5}}}]}